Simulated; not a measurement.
{"material": "amorphous Sm₀.₆Ta₀.₄O₁.₉ on InP", "family": "amorphous insulators on silicon, germanium and other cubic channels", "design": {"channel": "InP", "host": "Sm", "guest": "Ta", "share": 0.4, "nitrogen": 0}, "what": "one cell of amorphous Sm₀.₆Ta₀.₄O₁.₉", "formula": "Sm19Ta13O61", "method": "Quenched from the melt with the learned potential PET-MAD, which also gave the vibrations, and relaxed with its cell in r²SCAN (our DFT code). The gap with vibrations is from one snapshot, so its difference from the gap at rest is noisy. A gap is at Γ. It passes over one filled level for every 20 anions, and up to as many empty ones that are spread over fewer than ten atoms. The optical permittivity is from r²SCAN in VASP.", "check_against_measurements": {"summary": "This method failed its check, against internal photoemission from one group on 12 channels and photoemission from seven groups on silicon. Between channels, a change in the insulator's conduction edge over the channel's valence edge was 0.68 eV off (root mean square), where 0.5 was allowed and predicting no change gives 0.70. A change of insulator was 0.69 eV off for electrons, against 0.64, and 0.87 for holes, against 0.92. Without silica, both were about twice as far off as predicting no change. Against internal photoemission, the conduction edges of insulators other than silica lay 0.5 eV too low on silicon, on average, and 0.5 eV too high on germanium. Barriers for holes were 0.7 eV too high on average, and Al₂O₃'s and HfO₂'s on silicon 0.9 to 2.3 eV too high. Nine of the alloy channels weren't compared, SiGe among them. The channel's gap, which the barrier for electrons subtracts, is unchecked, as are the density, the permittivity and the bonds.", "properties": {}}, "known_limit": "Where our DFT code holds a lanthanide's 4f shell in the core, it uses pslibrary's PAW files with an added f projector. That projector was set by agreement with VASP, so a repeat in VASP isn't wholly independent.", "caveats": ["The learned potential treated Sm as Y. DFT has Sm with its 4f shell in the core, so the edges leave out any 4f levels.", "By our own rule, a cell is partly crystallised if its cations' strongest Bragg peak is over half a perfect crystal's. Glassy ones have 0.15 to 0.4 of it, and some lie between.", "The hybrid's gaps of these glasses can miss those of real films by about 2 eV either way. Silica's is 9.9 eV against a measured 8.9 (Afanas'ev and Stesmans, 2000)."], "quench_ps": 14.1, "partly_crystallised": false, "density_g_cm3": 7.219, "optical_permittivity_zz": 3.831, "gap_ev": {"r2scan": 4.472, "hse06": 5.527, "dielectric_dependent_pbe0": 6.387, "dielectric_dependent_pbe0_with_vibrations": 5.912}, "cations": {"Sm": {"anions_around": 6.737, "median_bond_angstrom": 2.363}, "Ta": {"anions_around": 5.615, "median_bond_angstrom": 1.965}}, "largest_force_left_ev_angstrom": 0.043, "structure_from_learned_potential": {"lattice_angstrom": [[11.114, 0.0, 0.0], [0.0, 11.114, 0.0], [0.0, 0.0, 11.114]], "sites_fractional": [["O", 0.5056, 0.6346, 0.0367], ["O", 0.1681, 0.0608, 0.8628], ["O", 0.1137, 0.1513, 0.3848], ["Ta", 0.6885, 0.3292, 0.5343], ["Sm", 0.4289, 0.3101, 0.3729], ["Sm", 0.2634, 0.7549, 0.3979], ["O", 0.8239, 0.2627, 0.6139], ["O", 0.7605, 0.3646, 0.1335], ["Sm", 0.7881, 0.2863, 0.9562], ["O", 0.9325, 0.1813, 0.2724], ["O", 0.903, 0.1755, 0.8402], ["Ta", 0.8581, 0.7919, 0.0757], ["Sm", 0.0766, 0.5663, 0.5564], ["Sm", 0.3297, 0.7368, 0.7097], ["O", 0.3921, 0.5017, 0.2773], ["O", 0.7931, 0.3442, 0.3907], ["O", 0.7538, 0.6935, 0.9305], ["Sm", 0.9603, 0.9744, 0.3311], ["O", 0.1505, 0.9109, 0.3374], ["Ta", 0.3213, 0.0012, 0.8478], ["Sm", 0.5612, 0.447, 0.0996], ["O", 0.4153, 0.0869, 0.957], ["O", 0.5414, 0.4418, 0.4651], ["O", 0.9637, 0.9572, 0.7537], ["O", 0.7466, 0.999, 0.3368], ["O", 0.3268, 0.9381, 0.4766], ["O", 0.5627, 0.889, 0.9271], ["Sm", 0.5211, 0.5109, 0.6581], ["O", 0.4246, 0.6357, 0.5305], ["O", 0.259, 0.3174, 0.236], ["O", 0.8901, 0.6596, 0.1671], ["O", 0.3855, 0.3474, 0.9935], ["O", 0.7201, 0.5098, 0.5932], ["O", 0.6374, 0.5471, 0.2563], ["Ta", 0.8983, 0.0977, 0.6889], ["Ta", 0.8032, 0.6574, 0.5363], ["Sm", 0.7212, 0.193, 0.2505], ["Sm", 0.9913, 0.0459, 0.9639], ["O", 0.8937, 0.0518, 0.5053], ["O", 0.6993, 0.8449, 0.1249], ["O", 0.7472, 0.7977, 0.6379], ["Ta", 0.2661, 0.4405, 0.8992], ["O", 0.1501, 0.3461, 0.8379], ["Sm", 0.1785, 0.705, 0.0046], ["Ta", 0.6748, 0.0138, 0.9994], ["O", 0.2843, 0.8399, 0.903], ["O", 0.2411, 0.6031, 0.8411], ["O", 0.5821, 0.3166, 0.6695], ["O", 0.3242, 0.1791, 0.4891], ["O", 0.0358, 0.2235, 0.0523], ["O", 0.9952, 0.7616, 0.956], ["Ta", 0.5233, 0.6069, 0.3729], ["Sm", 0.2096, 0.2528, 0.669], ["O", 0.3694, 0.1442, 0.7337], ["O", 0.11, 0.3785, 0.5558], ["O", 0.7313, 0.0348, 0.6578], ["O", 0.5171, 0.6682, 0.7817], ["O", 0.0471, 0.1594, 0.632], ["O", 0.3939, 0.9196, 0.7105], ["O", 0.628, 0.3914, 0.9213], ["O", 0.9126, 0.5728, 0.4352], ["Sm", 0.9728, 0.2629, 0.4727], ["O", 0.866, 0.8179, 0.4477], ["O", 0.4527, 0.749, 0.3087], ["Sm", 0.8807, 0.7858, 0.7899], ["O", 0.19, 0.7216, 0.5812], ["O", 0.2016, 0.0989, 0.1833], ["O", 0.3713, 0.412, 0.7566], ["O", 0.5289, 0.2836, 0.2095], ["O", 0.4095, 0.0624, 0.2914], ["O", 0.5995, 0.2064, 0.4504], ["Ta", 0.2187, 0.505, 0.2356], ["O", 0.051, 0.4083, 0.2472], ["Sm", 0.5717, 0.9132, 0.2778], ["O", 0.9541, 0.9167, 0.1392], ["Ta", 0.0873, 0.2359, 0.2078], ["O", 0.8158, 0.9254, 0.9367], ["O", 0.6592, 0.686, 0.4389], ["O", 0.7995, 0.1185, 0.0699], ["O", 0.5838, 0.9286, 0.4804], ["Ta", 0.5864, 0.7228, 0.9254], ["Sm", 0.4594, 0.0516, 0.5738], ["Ta", 0.7504, 0.9366, 0.515], ["Sm", 0.384, 0.1732, 0.1247], ["O", 0.2209, 0.6757, 0.1963], ["Sm", 0.4982, 0.2604, 0.842], ["O", 0.6502, 0.1409, 0.892], ["O", 0.9249, 0.6426, 0.6637], ["O", 0.1811, 0.5633, 0.3885], ["O", 0.1965, 0.501, 0.0526], ["Sm", 0.8437, 0.4938, 0.2582], ["O", 0.5835, 0.0576, 0.1384], ["Ta", 0.2541, 0.0493, 0.3675]]}, "structure_after_r2scan": {"lattice_angstrom": [[10.928, -0.053, 0.03], [-0.053, 11.261, 0.207], [0.03, 0.207, 11.566]], "sites_fractional": [["O", 0.4861, 0.6356, 0.0266], ["O", 0.1721, 0.0804, 0.847], ["O", 0.1245, 0.1313, 0.3706], ["Ta", 0.6922, 0.3339, 0.5324], ["Sm", 0.4164, 0.309, 0.3786], ["Sm", 0.2635, 0.7355, 0.402], ["O", 0.8254, 0.2593, 0.6084], ["O", 0.7549, 0.3636, 0.1386], ["Sm", 0.8048, 0.2918, 0.9621], ["O", 0.9364, 0.1834, 0.2675], ["O", 0.9041, 0.1685, 0.832], ["Ta", 0.8646, 0.7962, 0.0691], ["Sm", 0.0758, 0.5465, 0.5657], ["Sm", 0.3272, 0.758, 0.7047], ["O", 0.3889, 0.4985, 0.2757], ["O", 0.7972, 0.3427, 0.3923], ["O", 0.7402, 0.7011, 0.9359], ["Sm", 0.971, 0.9748, 0.3201], ["O", 0.1593, 0.9019, 0.3558], ["Ta", 0.3291, 0.012, 0.8493], ["Sm", 0.5558, 0.4474, 0.0988], ["O", 0.4147, 0.0916, 0.9602], ["O", 0.5406, 0.4427, 0.4601], ["O", 0.9511, 0.9496, 0.7353], ["O", 0.7524, 0.9948, 0.3361], ["O", 0.3287, 0.9196, 0.5183], ["O", 0.5617, 0.8906, 0.9423], ["Sm", 0.5212, 0.5186, 0.6535], ["O", 0.4249, 0.6336, 0.5181], ["O", 0.2492, 0.3109, 0.2288], ["O", 0.8944, 0.6622, 0.1576], ["O", 0.3825, 0.3476, 0.9937], ["O", 0.7237, 0.5058, 0.5822], ["O", 0.6349, 0.5498, 0.2494], ["Ta", 0.8911, 0.0958, 0.6875], ["Ta", 0.8086, 0.6621, 0.528], ["Sm", 0.7148, 0.1947, 0.2564], ["Sm", 0.0075, 0.0608, 0.9761], ["O", 0.8925, 0.0518, 0.5004], ["O", 0.7115, 0.8555, 0.1295], ["O", 0.7431, 0.7954, 0.6236], ["Ta", 0.2677, 0.4524, 0.9033], ["O", 0.1411, 0.3701, 0.8437], ["Sm", 0.1792, 0.7099, 0.0104], ["Ta", 0.6808, 0.0146, 0.0098], ["O", 0.2726, 0.8555, 0.8995], ["O", 0.2501, 0.615, 0.8496], ["O", 0.58, 0.3156, 0.6628], ["O", 0.3316, 0.1627, 0.5001], ["O", 0.0053, 0.2657, 0.0444], ["O", 0.9907, 0.7546, 0.949], ["Ta", 0.5256, 0.6001, 0.3669], ["Sm", 0.1995, 0.2461, 0.7003], ["O", 0.3777, 0.1503, 0.7392], ["O", 0.1259, 0.3595, 0.5562], ["O", 0.7198, 0.0348, 0.6449], ["O", 0.5169, 0.6802, 0.7759], ["O", 0.0452, 0.1463, 0.6285], ["O", 0.4204, 0.9317, 0.7327], ["O", 0.6369, 0.4006, 0.9236], ["O", 0.9186, 0.5776, 0.4344], ["Sm", 0.9851, 0.2498, 0.4644], ["O", 0.8707, 0.8168, 0.4454], ["O", 0.4513, 0.7399, 0.3032], ["Sm", 0.8718, 0.7785, 0.7865], ["O", 0.1865, 0.7052, 0.5838], ["O", 0.1598, 0.1103, 0.1255], ["O", 0.3736, 0.4211, 0.768], ["O", 0.5184, 0.2791, 0.2164], ["O", 0.3852, 0.039, 0.2945], ["O", 0.5997, 0.2112, 0.4525], ["Ta", 0.2123, 0.5034, 0.2369], ["O", 0.0472, 0.4142, 0.2417], ["Sm", 0.5738, 0.9046, 0.2778], ["O", 0.9737, 0.9082, 0.1309], ["Ta", 0.0783, 0.2446, 0.1877], ["O", 0.8223, 0.9316, 0.9409], ["O", 0.6633, 0.6801, 0.428], ["O", 0.8057, 0.1148, 0.0774], ["O", 0.5849, 0.9312, 0.4754], ["Ta", 0.5723, 0.7276, 0.9216], ["Sm", 0.4943, 0.0632, 0.5939], ["Ta", 0.7549, 0.9366, 0.5082], ["Sm", 0.3731, 0.1656, 0.1291], ["O", 0.2076, 0.67, 0.204], ["Sm", 0.5055, 0.2686, 0.8477], ["O", 0.6576, 0.1408, 0.9024], ["O", 0.9168, 0.637, 0.6598], ["O", 0.1811, 0.543, 0.3913], ["O", 0.2057, 0.5041, 0.056], ["Sm", 0.8441, 0.4978, 0.2592], ["O", 0.578, 0.0568, 0.1407], ["Ta", 0.2642, 0.0299, 0.4091]]}, "run_times": ["r²SCAN and HSE06 on the channel's crystal in our DFT code (8 atoms): 28 s on 16 vCPUs (AMD EPYC).", "melt, quench and vibrations of the glass with PET-MAD, 6 runs (93 atoms): 1,386 to 1,501 s each on 4 vCPUs (AMD EPYC).", "r²SCAN relaxation of the glass in our DFT code, 6 runs (93 atoms): 155 to 933 s each on 16 vCPUs (AMD EPYC, Intel Xeon).", "levels of the glass in our DFT code, once with HSE06 and twice with dielectric-dependent PBE0, 6 runs (93 atoms): 198 to 243 s each on 16 vCPUs (AMD EPYC).", "melt and quench of the insulator on the channel with PET-MAD, 10 runs (233 atoms): 555 to 1,414 s each on 16 vCPUs (AMD EPYC, Intel Xeon).", "r²SCAN relaxation of the stack in our DFT code, 10 runs (233 atoms): 257 to 367 s each on 16 vCPUs (AMD EPYC)."]}